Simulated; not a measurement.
{"formula": "TlPbNpCl6", "space_group": "P-31c", "property": "Bader charges", "method": {"name": "r²SCAN+U (U = 1 eV on Np), with Bader's analysis of the density", "program": "our DFT code", "known_error": "In our tests on over 100 crystals, our DFT code's and VASP's mean charges of an element differed by 0.01 e in the median, and by about 0.3 e at most, in perchlorates, where our DFT code's match a calculation with all the electrons."}, "notes": ["A Bader charge is not an oxidation state: in a salt it's usually smaller, and in an alloy it also counts how the atoms share the space.", "Our own script averages the atoms' charges, and gives any maximum of the density on a bond between two like atoms of a non-metal or metalloid to those atoms.", "The values leave out spin–orbit coupling.", "The remaining notes are on the crystal's structure and ground state.", "The ground state's moments on neptunium are the spins alone, without the orbital moments that spin–orbit coupling brings. The real moments on neptunium, and their order, may be quite different, or they may vanish.", "With spin–orbit coupling a gap in r²SCAN+U is usually too narrow, so it needn't be nearer the real one than the gap without.", "r²SCAN+U can choose the wrong magnetic order, or give one to a crystal that really has none."], "caution": "The crystal's structure or ground state is in some doubt; see the notes after the results.", "structure": {"cell": {"a": 7.407, "c": 13.298}, "sites": [["Tl", "2b", 0, 0, 0], ["Pb", "2c", "1/3", "2/3", 0.25], ["Np", "2d", "2/3", "1/3", 0.25], ["Cl", "12i", 0.0144, 0.3741, 0.6317]], "relaxed_in": "r²SCAN+U (U = 1 eV on Np)", "starting_structure": "a calculated one from the Alexandria database"}, "values": {"mean_charges_e": {"Tl": 0.8, "Pb": 1.35, "Np": 2.11, "Cl": -0.71}, "mean_basin_volumes_Å3": {"Tl": 34.7, "Pb": 24.7, "Np": 21.3, "Cl": 36.7}}, "ground_state": {"method": "r²SCAN+U", "program": "our DFT code", "energy_above_hull_meV_per_atom": 60, "magnetic_order": "ferromagnetic", "kind_of_order_is_decided_in_this_method": false}, "notes_on_the_results": {"notes": ["The basins leave out 5% of the cell, where the density is under 0.001 electrons per bohr³.", "The remaining notes are on the crystal's structure and ground state.", "The magnetic order is undecided, since the lowest states are too close to rank with confidence. The spins lie 7.4 Å or more apart and hardly couple, so they would be paramagnetic at all but the lowest temperatures."]}, "run_times": {"this_property": ["Our DFT code, r²SCAN+U single point with Bader charges (18 atoms, 75 k-points, spin-polarised): 56 s on 16 vCPUs (Intel Xeon)."]}}